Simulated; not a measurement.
{"formula": "K2TlGaF6", "space_group": "R-3", "property": "spin–orbit splittings at the band edges", "method": {"name": "r²SCAN with spin–orbit coupling", "program": "dft", "known_error": "In our tests on 11 semiconductors with no atom heavier than tellurium, r²SCAN's split-off energies were typically 5% under the measured ones (in Carrier and Wei, arXiv:cond-mat/0403409), while its gaps are usually too narrow, and its spin splittings have had only one test against measurement (Sakano et al., arXiv:1205.3005)."}, "notes": ["The bands, and so the gap, were made self-consistent with spin–orbit coupling, with no atom moved.", "The crystal has an inversion, which with time reversal keeps every level twofold, so no band's spins are split.", "Coordinates of k are in the reciprocal axes of the conventional cell.", "The remaining notes are on the crystal's structure and ground state.", "Without spin–orbit coupling, the gap in r²SCAN of a halide of Tl or Pb is typically about 10% too narrow.", "With spin–orbit coupling a gap in r²SCAN is usually too narrow, so it needn't be nearer the real one than the gap without."], "structure": {"cell": {"a": 6.395, "c": 14.546}, "sites": [["K", "6c", 0, 0, 0.2634], ["Tl", "3a", 0, 0, 0], ["Ga", "3b", 0, 0, 0.5], ["F", "18f", 0.0323, 0.2569, 0.5759]], "relaxed_in": "r²SCAN", "starting_structure": "a calculated one from the Alexandria database"}, "values": {"r²SCAN_gap_without_the_coupling_eV": 5.12, "r²SCAN_gap_with_the_coupling_eV": 4.89, "valence_top_at": "zone-boundary point k = (0, 0.5, 1)", "conduction_bottom_at": "zone-boundary point k = (0, 0, 1.5)", "valence_spin_splitting_meV": 0, "valence_spin_splitting_coefficient_α_eV_Å": 0, "conduction_spin_splitting_meV": 0, "conduction_spin_splitting_coefficient_α_eV_Å": 0}, "ground_state": {"method": "r²SCAN", "program": "dft", "energy_above_hull_meV_per_atom": 25, "magnetic_order": "none"}, "notes_on_the_results": {"notes": ["Without the coupling, neither edge is a threefold level that lies clear of the other bands, so no split-off energy is given."]}, "run_times": {"this_property": ["r²SCAN+SOC single point with band energies (10 atoms, 4×4×4 k-mesh, with a search for the band edges over many further k-points): 10 s on 16 vCPUs (Intel Xeon)."]}}